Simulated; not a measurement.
{"series": "SiHI3* → SiHI2* + I* on δ-Ni₂Si(100)", "what_changes": "the layer that covers the face", "about": "These values are gathered from the members' own records, and the series may have further members that aren't given here. A pair of members is compared in the methods that have both. The methods disagree on it if two put it in opposite orders, each by more than any stated margin, and it's otherwise too close to tell if one is within that margin. Signs are counted likewise. A percentage is null where the mean size is within the margin. Agreement between methods doesn't show that they're right.", "quantities": [{"quantity": "the top above the free molecule, in eV", "methods_and_checks": ["Plane-wave PAW DFT. rev-vdW-DF2 made the structures and vibrations, from starts that learned potentials proposed, and r²SCAN+rVV10, optB88-vdW and RPBE are single points on those structures. optB88-vdW is close kin to rev-vdW-DF2, so their agreement shows little. RPBE has no dispersion, so it binds large fragments too weakly, to the slab and to each other. A star marks what is adsorbed. Energies are electronic, with no zero-point energy unless they say so. PET-MAD ran with D3 dispersion. A covered cell keeps its whole layer, and no barrier to getting through that is counted. Against 15 barriers of small molecules on Ru, Rh, Ir and NiAl, derived from measurements (three are those of functionals that match molecular beams, one of them RPBE), the mean absolute error was 0.41 eV (46% of the mean size) in rev-vdW-DF2, 0.50 (55%) in r²SCAN+rVV10, 0.35 (39%) in optB88-vdW and 0.16 (18%) in RPBE. On average rev-vdW-DF2 put the 7 from the gas 0.56 eV (77%) too low, the 5 splittings on the surface 0.29 eV (31%) too low and the 3 recombinations 0.28 eV (22%) too high. In rev-vdW-DF2, 29 differences between them of over 0.2 eV (0.87 on average) were 58% off, and 86% had the right sign. So rev-vdW-DF2 missed our pass mark (0.2 eV and 25%, with differences under 50% off and 85% right in sign). RPBE met it. Trends between faces are barely tested. No measured case had a halogen, a precursor or a large ligand, or was on Mo or a silicide. That check is of clean faces. Among spectators only two values were checked, water's binding among O on Ru and CO's barrier to burning among O on Rh (with 0.44 of a layer, against the measured 0.5), and the mean absolute error was 0.18 eV (20% of the mean size) in rev-vdW-DF2, 0.33 (37%) in r²SCAN+rVV10, 0.18 (21%) in optB88-vdW and 0.27 (30%) in RPBE. These are too few for a pass."], "members": [{"member": "none", "note": "The Si–I distance is already 3.41 Å in the minimum before this saddle, which is past what counts as a bond. ", "r²SCAN+rVV10": -3.07, "optB88-vdW": -2.65, "RPBE": -1.34}, {"member": "PF3*, 3 in the cell, or 2.9 a nm²", "note": "Its own record lists doubts. ", "rev-vdW-DF2": -2.06, "r²SCAN+rVV10": -2.23, "optB88-vdW": -2.12, "RPBE": 0.02}, {"member": "Si*, 16 in the cell, or 15.3 a nm²", "note": "Its own record lists doubts.", "rev-vdW-DF2": -0.36, "r²SCAN+rVV10": -0.29, "optB88-vdW": -0.45, "RPBE": 0.65}]}]}